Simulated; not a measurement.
{"material": "In₀.₀₆₂₅Al₀.₉₃₇₅N/Al₀.₄₃₇₅Ga₀.₅₆₂₅N on AlN(0001)", "family": "junctions of wurtzite nitrides and oxides", "design": {"substrate": "AlN", "face": "0001", "first": "In0.0625Al0.9375N", "second": "Al0.4375Ga0.5625N"}, "junction": "In₀.₀₆₂₅Al₀.₉₃₇₅N/Al₀.₄₃₇₅Ga₀.₅₆₂₅N on AlN(0001)", "substrate": "AlN", "face": "0001", "method": "VASP. Each layer is strained to the substrate's lattice and relaxed in r²SCAN+rVV10. Its band edges are HSE06's, plus the shift that spin–orbit coupling gives the valence edge in r²SCAN. A superlattice of the two, relaxed in r²SCAN, lines them up. An alloy's conduction edge is the centre of its lowest unfolded valley.", "check_against_measurements": {"summary": "Against ten measured wurtzite junctions, all with GaN or ZnO as one side, changes in the barrier for holes were worse than predicting none. That comes from ScAlN on GaN, which missed a second-hand value (Jin et al., 2020, as quoted by Lonergan et al., 2026) by 0.79 eV. Our DFT code gives the same barrier within 0.01, and the cause is unchecked. Scandium was left out of these rules after that was seen. The other nine missed by 0.07 on average, where their measured barriers average only 0.11 and none is over 0.25, so they miss the bar too. Of four barriers for electrons, two came out at about half the measured value, and one at over twice it. Larger barriers are unchecked, and the gaps weren't scored.", "properties": {"barrier for electrons": {"bar": "missed, with only four measured junctions against the six needed, which were 0.18 eV off on barriers that average 0.33", "least_change_taken_as_resolved": "0.35 eV"}, "barrier for holes": {"bar": "missed, with an error in a change of 0.25 eV, or 0.09 without one junction with scandium, where predicting no change has 0.17 and the bar is half of that", "least_change_taken_as_resolved": "0.35 eV"}}, "failed": {"barrier for holes, counting one junction with scandium, which was then left out of the family": "an error in a change of 0.25 eV, against a bar of 0.09 and 0.17 for predicting no change"}}, "limits": "The atoms are at rest and the interfaces abrupt. Each layer is taken as coherent and uniform, whether or not it could be grown so. This method's gaps are mostly too small, by up to about 0.3 eV in cubic III–V compounds, 0.5 in cubic II–VI ones and 0.9 in ZnO, so it can close a narrow gap that is really open. On this polar face the layers' polarisation gives them fields. The barriers are the steps at the interfaces, without those. An alloy's small cell can split its top valence bands without any strain, which lifts its valence edge. The small cell also mixes the valleys, so the conduction edge can lie 0.3 eV above the cell's lowest level, and is then uncertain by about 0.1. The line-up is the mean over two cuts of the alloy's cell, of which the first is shown.", "definition": "A barrier is the step in energy that a carrier meets in passing from the first layer into the second, as the mean of the superlattice's two interfaces. For electrons it is the second layer's conduction edge less the first's, and for holes the first layer's valence edge less the second's.", "barriers_eV": {"HSE06": {"electrons": -0.425, "holes": -0.299}, "HSE06 with spin–orbit coupling": {"electrons": -0.425, "holes": -0.285}}, "alignment_as_calculated": "of type I, with both carriers in the second layer, though its smaller barrier is near enough to zero for the method's error to change the type", "fields_along_0001_in_the_superlattices_layers_MV_per_cm": [2.0, -2.3], "first_layer": {"material": "In0.0625Al0.9375N", "cell": "one special quasirandom structure of 32 atoms", "unstrained_a_by_Vegards_law_A": 3.129, "mean_strain_in_plane_percent": -0.86, "strain_along_growth_axis_percent": 0.61, "mean_tensile_stress_in_plane_GPa": -4.1, "mean_bond_lengths_A": {"Al–N": 1.887, "In–N": 2.075}, "band_gap_eV": {"HSE06": 4.989, "HSE06 with spin–orbit coupling": 4.974}, "HSE06_valleys_above_conduction_edge_eV": {"Γ": [0.0], "U": [0.98, 0.98, 0.98], "K": [1.11], "M": [1.83, 1.83, 1.83]}, "r2SCAN_splitting_of_top_two_valence_bands_by_strain_and_the_cells_low_symmetry_eV": 0.031, "structure_before_relaxing": {"cell_A": [[6.204, 0.0, 0.0], [-3.102, 5.373, 0.0], [0.0, 0.0, 10.086]], "symbols": ["In", "N", "Al", "N", "Al", "N", "Al", "N", "Al", "N", "Al", "N", "Al", "N", "Al", "N", "Al", "N", "Al", "N", "Al", "N", "Al", "N", "Al", "N", "Al", "N", "Al", "N", "Al", "N"], "positions_A": [[-0.0, 1.791, 1.261], [-0.0, 1.791, 3.152], [1.551, 0.895, 3.782], [1.551, 0.895, 0.63], [-0.0, 1.791, 6.304], [-0.0, 1.791, 8.195], [1.551, 0.895, 8.826], [1.551, 0.895, 5.674], [-1.551, 4.477, 1.261], [-1.551, 4.477, 3.152], [-0.0, 3.582, 3.782], [-0.0, 3.582, 0.63], [-1.551, 4.477, 6.304], [-1.551, 4.477, 8.195], [-0.0, 3.582, 8.826], [-0.0, 3.582, 5.674], [3.102, 1.791, 1.261], [3.102, 1.791, 3.152], [4.653, 0.895, 3.782], [4.653, 0.895, 0.63], [3.102, 1.791, 6.304], [3.102, 1.791, 8.195], [4.653, 0.895, 8.826], [4.653, 0.895, 5.674], [1.551, 4.477, 1.261], [1.551, 4.477, 3.152], [3.102, 3.582, 3.782], [3.102, 3.582, 0.63], [1.551, 4.477, 6.304], [1.551, 4.477, 8.195], [3.102, 3.582, 8.826], [3.102, 3.582, 5.674]]}, "structure_after_relaxing": {"cell_A": [[6.204, 0.0, 0.0], [-3.102, 5.373, 0.0], [0.0, 0.0, 10.095]], "symbols": ["In", "N", "Al", "N", "Al", "N", "Al", "N", "Al", "N", "Al", "N", "Al", "N", "Al", "N", "Al", "N", "Al", "N", "Al", "N", "Al", "N", "Al", "N", "Al", "N", "Al", "N", "Al", "N"], "positions_A": [[-0.0, 1.791, 1.289], [-0.0, 1.791, 3.398], [1.572, 0.883, 3.831], [1.671, 0.826, 0.558], [0.0, 1.791, 6.292], [-0.0, 1.791, 8.209], [1.566, 0.887, 8.778], [1.564, 0.888, 5.72], [-1.54, 4.483, 1.237], [-1.545, 4.481, 3.16], [0.0, 3.606, 3.831], [0.0, 3.721, 0.558], [-1.559, 4.473, 6.305], [-1.564, 4.47, 8.189], [0.0, 3.599, 8.778], [-0.0, 3.597, 5.72], [3.102, 1.779, 1.237], [3.102, 1.784, 3.16], [4.632, 0.883, 3.831], [4.533, 0.826, 0.558], [3.102, 1.801, 6.305], [3.102, 1.806, 8.189], [4.638, 0.887, 8.778], [4.64, 0.888, 5.72], [1.54, 4.483, 1.237], [1.545, 4.481, 3.16], [3.102, 3.582, 3.762], [3.102, 3.582, 0.648], [1.559, 4.473, 6.305], [1.564, 4.47, 8.189], [3.102, 3.582, 8.821], [3.102, 3.582, 5.666]]}}, "second_layer": {"material": "Al0.4375Ga0.5625N", "cell": "one special quasirandom structure of 32 atoms", "unstrained_a_by_Vegards_law_A": 3.147, "mean_strain_in_plane_percent": -1.43, "strain_along_growth_axis_percent": 0.86, "mean_tensile_stress_in_plane_GPa": -6.8, "mean_bond_lengths_A": {"Al–N": 1.88, "Ga–N": 1.931}, "band_gap_eV": {"HSE06": 4.265, "HSE06 with spin–orbit coupling": 4.265}, "HSE06_valleys_above_conduction_edge_eV": {"Γ": [0.0], "U": [1.43, 1.43, 1.43], "K": [1.84], "M": [2.42, 2.45, 2.43]}, "r2SCAN_splitting_of_top_two_valence_bands_by_strain_and_the_cells_low_symmetry_eV": 0.019, "structure_before_relaxing": {"cell_A": [[6.204, 0.0, 0.0], [-3.102, 5.373, 0.0], [0.0, 0.0, 10.266]], "symbols": ["Al", "N", "Al", "N", "Ga", "N", "Ga", "N", "Al", "N", "Al", "N", "Ga", "N", "Ga", "N", "Ga", "N", "Ga", "N", "Al", "N", "Ga", "N", "Ga", "N", "Al", "N", "Ga", "N", "Al", "N"], "positions_A": [[-0.0, 1.791, 1.283], [-0.0, 1.791, 3.208], [1.551, 0.895, 3.85], [1.551, 0.895, 0.642], [-0.0, 1.791, 6.416], [-0.0, 1.791, 8.341], [1.551, 0.895, 8.983], [1.551, 0.895, 5.775], [-1.551, 4.477, 1.283], [-1.551, 4.477, 3.208], [-0.0, 3.582, 3.85], [-0.0, 3.582, 0.642], [-1.551, 4.477, 6.416], [-1.551, 4.477, 8.341], [-0.0, 3.582, 8.983], [-0.0, 3.582, 5.775], [3.102, 1.791, 1.283], [3.102, 1.791, 3.208], [4.653, 0.895, 3.85], [4.653, 0.895, 0.642], [3.102, 1.791, 6.416], [3.102, 1.791, 8.341], [4.653, 0.895, 8.983], [4.653, 0.895, 5.775], [1.551, 4.477, 1.283], [1.551, 4.477, 3.208], [3.102, 3.582, 3.85], [3.102, 3.582, 0.642], [1.551, 4.477, 6.416], [1.551, 4.477, 8.341], [3.102, 3.582, 8.983], [3.102, 3.582, 5.775]]}, "structure_after_relaxing": {"cell_A": [[6.204, 0.0, 0.0], [-3.102, 5.373, 0.0], [0.0, 0.0, 10.266]], "symbols": ["Al", "N", "Al", "N", "Ga", "N", "Ga", "N", "Al", "N", "Al", "N", "Ga", "N", "Ga", "N", "Ga", "N", "Ga", "N", "Al", "N", "Ga", "N", "Ga", "N", "Al", "N", "Ga", "N", "Al", "N"], "positions_A": [[0.005, 1.791, 1.303], [0.034, 1.807, 3.194], [1.549, 0.892, 3.833], [1.519, 0.875, 0.686], [0.009, 1.795, 6.4], [0.004, 1.795, 8.335], [1.555, 0.895, 8.999], [1.586, 0.912, 5.727], [-1.558, 4.476, 1.301], [-1.557, 4.477, 3.206], [-0.006, 3.58, 3.819], [-0.035, 3.564, 0.699], [-1.551, 4.477, 6.401], [-1.583, 4.459, 8.347], [-0.006, 3.583, 9.014], [-0.003, 3.583, 5.703], [3.1, 1.8, 1.299], [3.069, 1.814, 3.239], [4.655, 0.899, 3.855], [4.686, 0.917, 0.667], [3.093, 1.796, 6.402], [3.094, 1.831, 8.302], [4.646, 0.901, 8.983], [4.619, 0.913, 5.798], [1.562, 4.473, 1.297], [1.558, 4.439, 3.243], [3.109, 3.583, 3.849], [3.141, 3.601, 0.603], [1.551, 4.466, 6.41], [1.579, 4.454, 8.363], [3.105, 3.577, 8.979], [3.104, 3.543, 5.734]]}}, "superlattice_before_relaxing": {"cell_A": [[6.204, 0.0, 0.0], [-3.102, 5.373, 0.0], [0.0, 0.0, 30.542]], "symbols": ["In", "N", "Al", "N", "Al", "N", "Al", "N", "Al", "N", "Al", "N", "Al", "N", "Al", "N", "Al", "N", "Al", "N", "Al", "N", "Al", "N", "Al", "N", "Al", "N", "Al", "N", "Al", "N", "In", "N", "Al", "N", "Al", "N", "Al", "N", "Al", "N", "Al", "N", "Al", "N", "Al", "N", "Al", "N", "Al", "N", "Ga", "N", "Ga", "N", "Al", "N", "Al", "N", "Ga", "N", "Ga", "N", "Ga", "N", "Ga", "N", "Al", "N", "Ga", "N", "Ga", "N", "Al", "N", "Ga", "N", "Al", "N", "Al", "N", "Al", "N", "Al", "N", "Al", "N", "Ga", "N", "Ga", "N", "Ga", "N", "Al", "N"], "positions_A": [[-0.0, 1.791, 1.289], [-0.0, 1.791, 3.398], [1.572, 0.883, 3.831], [1.671, 0.826, 0.558], [-0.0, 1.791, 6.292], [-0.0, 1.791, 8.209], [1.566, 0.887, 8.778], [1.564, 0.888, 5.72], [-1.54, 4.483, 1.237], [-1.545, 4.481, 3.16], [-0.0, 3.606, 3.831], [-0.0, 3.721, 0.558], [-1.559, 4.473, 6.305], [-1.564, 4.47, 8.189], [-0.0, 3.599, 8.778], [0.0, 3.597, 5.72], [3.102, 1.779, 1.237], [3.102, 1.784, 3.16], [4.632, 0.883, 3.831], [4.533, 0.826, 0.558], [3.102, 1.801, 6.305], [3.102, 1.806, 8.189], [4.638, 0.887, 8.778], [4.64, 0.888, 5.72], [1.54, 4.483, 1.237], [1.545, 4.481, 3.16], [3.102, 3.582, 3.762], [3.102, 3.582, 0.648], [1.559, 4.473, 6.305], [1.564, 4.47, 8.189], [3.102, 3.582, 8.821], [3.102, 3.582, 5.666], [-0.0, 1.791, 11.384], [-0.0, 1.791, 13.493], [1.572, 0.883, 13.926], [1.671, 0.826, 10.653], [-1.54, 4.483, 11.332], [-1.545, 4.481, 13.255], [-0.0, 3.606, 13.926], [-0.0, 3.721, 10.653], [3.102, 1.779, 11.332], [3.102, 1.784, 13.255], [4.632, 0.883, 13.926], [4.533, 0.826, 10.653], [1.54, 4.483, 11.332], [1.545, 4.481, 13.255], [3.102, 3.582, 13.857], [3.102, 3.582, 10.743], [0.005, 1.791, 16.446], [0.034, 1.807, 18.337], [1.549, 0.892, 18.976], [1.519, 0.875, 15.828], [0.009, 1.795, 21.543], [0.004, 1.795, 23.477], [1.555, 0.895, 24.141], [1.586, 0.912, 20.87], [-1.558, 4.476, 16.444], [-1.557, 4.477, 18.349], [-0.006, 3.58, 18.961], [-0.035, 3.564, 15.841], [-1.551, 4.477, 21.543], [-1.583, 4.459, 23.49], [-0.006, 3.583, 24.157], [-0.003, 3.583, 20.846], [3.1, 1.8, 16.441], [3.069, 1.814, 18.381], [4.655, 0.899, 18.998], [4.686, 0.917, 15.809], [3.093, 1.796, 21.544], [3.094, 1.831, 23.445], [4.646, 0.901, 24.126], [4.619, 0.913, 20.941], [1.562, 4.473, 16.439], [1.558, 4.439, 18.386], [3.109, 3.583, 18.991], [3.141, 3.601, 15.746], [1.551, 4.466, 21.553], [1.579, 4.454, 23.505], [3.105, 3.577, 24.122], [3.104, 3.543, 20.876], [0.005, 1.791, 26.712], [0.034, 1.807, 28.603], [1.549, 0.892, 29.242], [1.519, 0.875, 26.094], [-1.558, 4.476, 26.71], [-1.557, 4.477, 28.615], [-0.006, 3.58, 29.227], [-0.035, 3.564, 26.107], [3.1, 1.8, 26.707], [3.069, 1.814, 28.647], [4.655, 0.899, 29.264], [4.686, 0.917, 26.075], [1.562, 4.473, 26.705], [1.558, 4.439, 28.652], [3.109, 3.583, 29.257], [3.141, 3.601, 26.012]]}, "superlattice_after_relaxing": {"cell_A": [[6.204, 0.0, 0.0], [-3.102, 5.373, 0.0], [0.0, 0.0, 30.542]], "symbols": ["In", "N", "Al", "N", "Al", "N", "Al", "N", "Al", "N", "Al", "N", "Al", "N", "Al", "N", "Al", "N", "Al", "N", "Al", "N", "Al", "N", "Al", "N", "Al", "N", "Al", "N", "Al", "N", "In", "N", "Al", "N", "Al", "N", "Al", "N", "Al", "N", "Al", "N", "Al", "N", "Al", "N", "Al", "N", "Al", "N", "Ga", "N", "Ga", "N", "Al", "N", "Al", "N", "Ga", "N", "Ga", "N", "Ga", "N", "Ga", "N", "Al", "N", "Ga", "N", "Ga", "N", "Al", "N", "Ga", "N", "Al", "N", "Al", "N", "Al", "N", "Al", "N", "Al", "N", "Ga", "N", "Ga", "N", "Ga", "N", "Al", "N"], "positions_A": [[0.014, 1.799, 1.303], [-0.001, 1.79, 3.406], [1.569, 0.881, 3.843], [1.673, 0.824, 0.55], [-0.003, 1.789, 6.301], [-0.002, 1.789, 8.213], [1.565, 0.886, 8.785], [1.561, 0.886, 5.726], [-1.539, 4.484, 1.242], [-1.546, 4.479, 3.163], [-0.003, 3.604, 3.843], [-0.001, 3.723, 0.548], [-1.562, 4.471, 6.315], [-1.566, 4.469, 8.194], [-0.001, 3.599, 8.785], [-0.003, 3.595, 5.726], [3.095, 1.783, 1.251], [3.095, 1.784, 3.168], [4.628, 0.881, 3.834], [4.536, 0.828, 0.623], [3.1, 1.799, 6.312], [3.101, 1.805, 8.192], [4.636, 0.885, 8.788], [4.638, 0.886, 5.721], [1.541, 4.474, 1.251], [1.542, 4.474, 3.168], [3.1, 3.58, 3.773], [3.105, 3.584, 0.645], [1.557, 4.472, 6.312], [1.563, 4.469, 8.192], [3.1, 3.581, 8.83], [3.101, 3.581, 5.671], [0.0, 1.791, 11.389], [0.002, 1.792, 13.491], [1.569, 0.879, 13.933], [1.671, 0.826, 10.655], [-1.54, 4.483, 11.336], [-1.544, 4.481, 13.251], [-0.005, 3.606, 13.935], [0.0, 3.721, 10.655], [3.1, 1.777, 11.341], [3.1, 1.783, 13.263], [4.634, 0.885, 13.929], [4.531, 0.825, 10.659], [1.538, 4.482, 11.341], [1.543, 4.479, 13.263], [3.105, 3.584, 13.86], [3.1, 3.581, 10.747], [0.004, 1.792, 16.414], [0.035, 1.809, 18.32], [1.547, 0.894, 18.966], [1.53, 0.865, 15.819], [0.01, 1.795, 21.534], [0.005, 1.795, 23.473], [1.555, 0.896, 24.135], [1.585, 0.913, 20.863], [-1.554, 4.477, 16.45], [-1.556, 4.477, 18.353], [-0.006, 3.578, 18.957], [-0.036, 3.579, 15.823], [-1.55, 4.479, 21.533], [-1.581, 4.461, 23.484], [-0.005, 3.583, 24.147], [-0.002, 3.582, 20.843], [3.099, 1.799, 16.447], [3.069, 1.815, 18.386], [4.659, 0.902, 18.99], [4.673, 0.907, 15.807], [3.093, 1.796, 21.534], [3.095, 1.83, 23.438], [4.647, 0.903, 24.119], [4.62, 0.915, 20.937], [1.558, 4.472, 16.452], [1.558, 4.439, 18.395], [3.11, 3.584, 18.989], [3.14, 3.605, 15.757], [1.551, 4.468, 21.545], [1.58, 4.456, 23.501], [3.106, 3.577, 24.107], [3.105, 3.544, 20.875], [0.006, 1.794, 26.714], [0.037, 1.811, 28.618], [1.564, 0.881, 29.217], [1.52, 0.877, 26.094], [-1.559, 4.473, 26.693], [-1.562, 4.472, 28.595], [-0.005, 3.6, 29.214], [-0.034, 3.562, 26.102], [3.102, 1.807, 26.696], [3.071, 1.826, 28.638], [4.644, 0.889, 29.239], [4.689, 0.92, 26.075], [1.567, 4.47, 26.688], [1.566, 4.433, 28.633], [3.112, 3.588, 29.264], [3.144, 3.601, 25.995]]}, "run_times": ["r²SCAN+rVV10 relaxation of a strained layer in VASP, 2 runs (32 atoms): 1,158 to 1,383 s each on 16 vCPUs (Intel Xeon).", "r²SCAN and HSE06 levels of a strained layer in VASP, 2 runs (32 atoms): 778 to 2,197 s each on 16 vCPUs (AMD EPYC).", "r²SCAN levels of a strained layer, without and with spin–orbit coupling, in VASP, 2 runs (32 atoms): 345 to 943 s each on 16 vCPUs (Intel Xeon).", "r²SCAN relaxation of the superlattice in VASP, 2 runs (96 atoms): 938 to 1,404 s each on 60 vCPUs (AMD EPYC, Intel Xeon)."]}